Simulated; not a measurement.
{"material": "amorphous Al₀.₉Hf₀.₁O₁.₁₃N₀.₂₈ on GaN", "family": "amorphous insulators on GaN and silicon carbide", "design": {"channel": "GaN", "host": "Al", "guest": "Hf", "share": 0.1, "nitrogen": 0.2}, "what": "one periodic stack of amorphous Al₀.₉Hf₀.₁O₁.₁₃N₀.₂₈ and GaN(0001), with two interfaces", "formula": "Al49Ga120Hf5H18N137O67", "method": "Quenched from the melt with the learned potential PET-MAD, and partly relaxed in r²SCAN with the channel's inner planes held. The barriers use this stack's line-up, HSE06 edges for the channel, and dielectric-dependent PBE0 edges for the vibrating glass. The channel is two mirrored halves, whose backs are capped with hydrogen and face each other across a gap.", "check_against_measurements": {"summary": "Barriers for holes were compared with 18 photoemission values from three groups, mostly of simple oxides on GaN. A change of insulator within one group's values was 0.63 eV off, against 1.03 eV for predicting no change, but among the metal oxides alone it was hardly better than predicting no change. Barriers for electrons failed the same check (1.6 eV off, no better than no change), and oxynitrides, the interface's own dipole and the other properties are unchecked.", "properties": {"barrier for holes": {"bar": "missed, with an error in a change of 0.63 eV, where 0.5 was allowed and predicting no change gives 1.03", "least_change_taken_as_resolved": "0.65 eV"}}, "failed": {"barrier for electrons": "an error in a change of 1.63 eV, against a bar of 0.50 and 1.60 for predicting no change"}}, "known_limit": "Against 12 measured cases on GaN and SiC, ten of this method's conduction edges were within about 0.8 eV, as often high as low. MgO's was about 3 eV too low, and that of an oxide of Al and Ti 1.5 eV too high. So a change in the barrier for electrons between insulators was no better than predicting none.", "caveats": ["By our own rule, a cell is partly crystallised if its cations' strongest Bragg peak is over half a perfect crystal's. Glassy ones have 0.15 to 0.4 of it, and some lie between.", "The hybrid's gaps of these glasses can miss those of real films by about 2 eV either way. Silica's is 9.9 eV against a measured 8.9 (Afanas'ev and Stesmans, 2000), and MgO's barriers on GaN are 2.3 eV for holes and 0.1 for electrons, against a measured 1.2 and 2.8 (Supardan and colleagues, 2019)."], "against_photoemission": "This very pair wasn't compared. In the check's Al₂O₃ on GaN, the insulator's conduction edge over the channel's valence edge is 0.13 eV above the median of 3 series of measurements (whose values span 0.8 eV), and the barrier for holes is within 0.1 eV of the median of 2 series of measurements (whose values span 0.8 eV). Nitrogen moves the valence edge, and this design may miss by another amount.", "quench_ps": 13.8, "partly_crystallised": false, "strongest_bragg_peak_of_the_cations": 0.176, "barriers_ev": {"electrons": 2.099, "holes": 0.454}, "r2scan_gap_at_one_k_point_ev": 1.114, "largest_force_left_ev_angstrom": 0.074, "structure_from_learned_potential": {"lattice_angstrom": [[9.567, 5.524, 0.0], [-9.567, 5.524, 0.0], [0.0, 0.0, 46.218]], "sites_fractional": [["Ga", 0.0068, 0.5034, 0.6046], ["Ga", 0.1695, 0.8376, 0.606], ["Ga", 0.0047, 0.0162, 0.6115], ["Ga", 0.1726, 0.3347, 0.606], ["Ga", 0.342, 0.6701, 0.6051], ["Ga", 0.3357, 0.1676, 0.6079], ["Ga", 0.5016, 0.5019, 0.6046], ["Ga", 0.6775, 0.8401, 0.6088], ["Ga", 0.5025, 0.0026, 0.6057], ["Ga", 0.6685, 0.337, 0.6053], ["Ga", 0.8327, 0.6665, 0.6102], ["Ga", 0.8368, 0.1742, 0.6072], ["N", 0.1724, 0.6716, 0.5925], ["N", 0.3354, 0.0013, 0.5924], ["N", 0.1716, 0.1685, 0.593], ["N", 0.3358, 0.5023, 0.5914], ["N", 0.5091, 0.8382, 0.5929], ["N", 0.5015, 0.3352, 0.592], ["N", 0.6712, 0.6707, 0.5941], ["N", 0.8362, 0.0068, 0.5933], ["N", 0.6687, 0.1703, 0.5931], ["N", 0.8389, 0.5055, 0.5937], ["N", 0.999, 0.8387, 0.5968], ["N", 0.0046, 0.3354, 0.5929], ["Ga", 0.1678, 0.6678, 0.5504], ["Ga", 0.3336, 0.0007, 0.5506], ["Ga", 0.1669, 0.1659, 0.5512], ["Ga", 0.3333, 0.4999, 0.5499], ["Ga", 0.5021, 0.8341, 0.5508], ["Ga", 0.4992, 0.3327, 0.5504], ["Ga", 0.6678, 0.6679, 0.5513], ["Ga", 0.834, 0.0007, 0.5515], ["Ga", 0.6671, 0.1669, 0.5507], ["Ga", 0.8339, 0.5016, 0.551], ["Ga", 0.999, 0.8347, 0.5525], ["Ga", 0.0004, 0.3327, 0.5506], ["N", 0.0, 0.5, 0.537], ["N", 0.1667, 0.8333, 0.537], ["N", 0.0, 0.0, 0.537], ["N", 0.1667, 0.3333, 0.537], ["N", 0.3333, 0.6667, 0.537], ["N", 0.3333, 0.1667, 0.537], ["N", 0.5, 0.5, 0.537], ["N", 0.6667, 0.8333, 0.537], ["N", 0.5, 0.0, 0.537], ["N", 0.6667, 0.3333, 0.537], ["N", 0.8333, 0.6667, 0.537], ["N", 0.8333, 0.1667, 0.537], ["Ga", 0.0, 0.5, 0.4947], ["Ga", 0.1667, 0.8333, 0.4947], ["Ga", 0.0, 0.0, 0.4947], ["Ga", 0.1667, 0.3333, 0.4947], ["Ga", 0.3333, 0.6667, 0.4947], ["Ga", 0.3333, 0.1667, 0.4947], ["Ga", 0.5, 0.5, 0.4947], ["Ga", 0.6667, 0.8333, 0.4947], ["Ga", 0.5, 0.0, 0.4947], ["Ga", 0.6667, 0.3333, 0.4947], ["Ga", 0.8333, 0.6667, 0.4947], ["Ga", 0.8333, 0.1667, 0.4947], ["N", 0.1667, 0.6667, 0.4808], ["N", 0.3333, 1.0, 0.4808], ["N", 0.1667, 0.1667, 0.4808], ["N", 0.3333, 0.5, 0.4808], ["N", 0.5, 0.8333, 0.4808], ["N", 0.5, 0.3333, 0.4808], ["N", 0.6667, 0.6667, 0.4808], ["N", 0.8333, 1.0, 0.4808], ["N", 0.6667, 0.1667, 0.4808], ["N", 0.8333, 0.5, 0.4808], ["N", 0.0, 0.8333, 0.4808], ["N", 1.0, 0.3333, 0.4808], ["Ga", 0.1667, 0.6667, 0.4385], ["Ga", 0.3333, 1.0, 0.4385], ["Ga", 0.1667, 0.1667, 0.4385], ["Ga", 0.3333, 0.5, 0.4385], ["Ga", 0.5, 0.8333, 0.4385], ["Ga", 0.5, 0.3333, 0.4385], ["Ga", 0.6667, 0.6667, 0.4385], ["Ga", 0.8333, 1.0, 0.4385], ["Ga", 0.6667, 0.1667, 0.4385], ["Ga", 0.8333, 0.5, 0.4385], ["Ga", 0.0, 0.8333, 0.4385], ["Ga", 1.0, 0.3333, 0.4385], ["N", 0.0, 0.5, 0.4246], ["N", 0.1667, 0.8333, 0.4246], ["N", 0.0, 0.0, 0.4246], ["N", 0.1667, 0.3333, 0.4246], ["N", 0.3333, 0.6667, 0.4246], ["N", 0.3333, 0.1667, 0.4246], ["N", 0.5, 0.5, 0.4246], ["N", 0.6667, 0.8333, 0.4246], ["N", 0.5, 0.0, 0.4246], ["N", 0.6667, 0.3333, 0.4246], ["N", 0.8333, 0.6667, 0.4246], ["N", 0.8333, 0.1667, 0.4246], ["Ga", 0.0, 0.5, 0.3823], ["Ga", 0.1667, 0.8333, 0.3823], ["Ga", 0.0, 0.0, 0.3823], ["Ga", 0.1667, 0.3333, 0.3823], ["Ga", 0.3333, 0.6667, 0.3823], ["Ga", 0.3333, 0.1667, 0.3823], ["Ga", 0.5, 0.5, 0.3823], ["Ga", 0.6667, 0.8333, 0.3823], ["Ga", 0.5, 0.0, 0.3823], ["Ga", 0.6667, 0.3333, 0.3823], ["Ga", 0.8333, 0.6667, 0.3823], ["Ga", 0.8333, 0.1667, 0.3823], ["N", 0.1667, 0.6667, 0.3684], ["N", 0.3333, 1.0, 0.3684], ["N", 0.1667, 0.1667, 0.3684], ["N", 0.3333, 0.5, 0.3684], ["N", 0.5, 0.8333, 0.3684], ["N", 0.5, 0.3333, 0.3684], ["N", 0.6667, 0.6667, 0.3684], ["N", 0.8333, 1.0, 0.3684], ["N", 0.6667, 0.1667, 0.3684], ["N", 0.8333, 0.5, 0.3684], ["N", 0.0, 0.8333, 0.3684], ["N", 1.0, 0.3333, 0.3684], ["H", 0.3333, 1.0, 0.3464], ["H", 0.1667, 0.1667, 0.3464], ["H", 0.3333, 0.5, 0.3464], ["H", 0.5, 0.8333, 0.3464], ["H", 0.6667, 0.6667, 0.3464], ["H", 0.6667, 0.1667, 0.3464], ["H", 0.8333, 0.5, 0.3464], ["H", 0.0, 0.8333, 0.3464], ["H", 1.0, 0.3333, 0.3464], ["Ga", 0.0127, 0.5067, 0.9982], ["Ga", 0.1764, 0.8337, 0.9998], ["Ga", 0.9965, 0.998, 0.9995], ["Ga", 0.1748, 0.3376, 0.9976], ["Ga", 0.3458, 0.6714, 0.0003], ["Ga", 0.3284, 0.16, 0.0011], ["Ga", 0.5008, 0.4974, 0.0001], ["Ga", 0.6665, 0.8302, 0.0006], ["Ga", 0.5021, 0.0021, 0.0036], ["Ga", 0.671, 0.3411, 0.0063], ["Ga", 0.8408, 0.6657, 0.9957], ["Ga", 0.8389, 0.1699, 0.002], ["N", 0.1758, 0.6691, 0.0141], ["N", 0.335, 0.0006, 0.0154], ["N", 0.1636, 0.1664, 0.0128], ["N", 0.3376, 0.501, 0.0136], ["N", 0.5066, 0.8382, 0.0152], ["N", 0.4948, 0.329, 0.0151], ["N", 0.6709, 0.6641, 0.0128], ["N", 0.8336, 0.9996, 0.0137], ["N", 0.6716, 0.1699, 0.0154], ["N", 0.8458, 0.5054, 0.0142], ["N", 0.0058, 0.8343, 0.0115], ["N", 0.0079, 0.3371, 0.0126], ["Ga", 0.1677, 0.6669, 0.056], ["Ga", 0.3328, 0.9998, 0.0571], ["Ga", 0.1657, 0.167, 0.0558], ["Ga", 0.3337, 0.4999, 0.056], ["Ga", 0.5007, 0.8332, 0.057], ["Ga", 0.498, 0.3328, 0.0571], ["Ga", 0.6677, 0.6658, 0.0554], ["Ga", 0.8333, 0.9996, 0.0564], ["Ga", 0.6674, 0.1666, 0.0574], ["Ga", 0.8373, 0.5031, 0.0563], ["Ga", 0.0004, 0.8328, 0.055], ["Ga", 0.0021, 0.3352, 0.0556], ["N", 0.0, 0.5, 0.07], ["N", 0.1667, 0.8333, 0.07], ["N", 0.0, 0.0, 0.07], ["N", 0.1667, 0.3333, 0.07], ["N", 0.3333, 0.6667, 0.07], ["N", 0.3333, 0.1667, 0.07], ["N", 0.5, 0.5, 0.07], ["N", 0.6667, 0.8333, 0.07], ["N", 0.5, 0.0, 0.07], ["N", 0.6667, 0.3333, 0.07], ["N", 0.8333, 0.6667, 0.07], ["N", 0.8333, 0.1667, 0.07], ["Ga", 0.0, 0.5, 0.1124], ["Ga", 0.1667, 0.8333, 0.1124], ["Ga", 0.0, 0.0, 0.1124], ["Ga", 0.1667, 0.3333, 0.1124], ["Ga", 0.3333, 0.6667, 0.1124], ["Ga", 0.3333, 0.1667, 0.1124], ["Ga", 0.5, 0.5, 0.1124], ["Ga", 0.6667, 0.8333, 0.1124], ["Ga", 0.5, 0.0, 0.1124], ["Ga", 0.6667, 0.3333, 0.1124], ["Ga", 0.8333, 0.6667, 0.1124], ["Ga", 0.8333, 0.1667, 0.1124], ["N", 0.1667, 0.6667, 0.1262], ["N", 0.3333, 1.0, 0.1262], ["N", 0.1667, 0.1667, 0.1262], ["N", 0.3333, 0.5, 0.1262], ["N", 0.5, 0.8333, 0.1262], ["N", 0.5, 0.3333, 0.1262], ["N", 0.6667, 0.6667, 0.1262], ["N", 0.8333, 1.0, 0.1262], ["N", 0.6667, 0.1667, 0.1262], ["N", 0.8333, 0.5, 0.1262], ["N", 0.0, 0.8333, 0.1262], ["N", 1.0, 0.3333, 0.1262], ["Ga", 0.1667, 0.6667, 0.1686], ["Ga", 0.3333, 1.0, 0.1686], ["Ga", 0.1667, 0.1667, 0.1686], ["Ga", 0.3333, 0.5, 0.1686], ["Ga", 0.5, 0.8333, 0.1686], ["Ga", 0.5, 0.3333, 0.1686], ["Ga", 0.6667, 0.6667, 0.1686], ["Ga", 0.8333, 1.0, 0.1686], ["Ga", 0.6667, 0.1667, 0.1686], ["Ga", 0.8333, 0.5, 0.1686], ["Ga", 0.0, 0.8333, 0.1686], ["Ga", 1.0, 0.3333, 0.1686], ["N", 0.0, 0.5, 0.1824], ["N", 0.1667, 0.8333, 0.1824], ["N", 0.0, 0.0, 0.1824], ["N", 0.1667, 0.3333, 0.1824], ["N", 0.3333, 0.6667, 0.1824], ["N", 0.3333, 0.1667, 0.1824], ["N", 0.5, 0.5, 0.1824], ["N", 0.6667, 0.8333, 0.1824], ["N", 0.5, 0.0, 0.1824], ["N", 0.6667, 0.3333, 0.1824], ["N", 0.8333, 0.6667, 0.1824], ["N", 0.8333, 0.1667, 0.1824], ["Ga", 0.0, 0.5, 0.2248], ["Ga", 0.1667, 0.8333, 0.2248], ["Ga", 0.0, 0.0, 0.2248], ["Ga", 0.1667, 0.3333, 0.2248], ["Ga", 0.3333, 0.6667, 0.2248], ["Ga", 0.3333, 0.1667, 0.2248], ["Ga", 0.5, 0.5, 0.2248], ["Ga", 0.6667, 0.8333, 0.2248], ["Ga", 0.5, 0.0, 0.2248], ["Ga", 0.6667, 0.3333, 0.2248], ["Ga", 0.8333, 0.6667, 0.2248], ["Ga", 0.8333, 0.1667, 0.2248], ["N", 0.1667, 0.6667, 0.2386], ["N", 0.3333, 1.0, 0.2386], ["N", 0.1667, 0.1667, 0.2386], ["N", 0.3333, 0.5, 0.2386], ["N", 0.5, 0.8333, 0.2386], ["N", 0.5, 0.3333, 0.2386], ["N", 0.6667, 0.6667, 0.2386], ["N", 0.8333, 1.0, 0.2386], ["N", 0.6667, 0.1667, 0.2386], ["N", 0.8333, 0.5, 0.2386], ["N", 0.0, 0.8333, 0.2386], ["N", 1.0, 0.3333, 0.2386], ["H", 0.3333, 1.0, 0.2607], ["H", 0.1667, 0.1667, 0.2607], ["H", 0.3333, 0.5, 0.2607], ["H", 0.5, 0.8333, 0.2607], ["H", 0.6667, 0.6667, 0.2607], ["H", 0.6667, 0.1667, 0.2607], ["H", 0.8333, 0.5, 0.2607], ["H", 0.0, 0.8333, 0.2607], ["H", 1.0, 0.3333, 0.2607], ["Al", 0.7283, 0.8824, 0.7817], ["Al", 0.4269, 0.1133, 0.7309], ["O", 0.1988, 0.3492, 0.9573], ["Al", 0.6657, 0.4816, 0.9467], ["Al", 0.1746, 0.9361, 0.7715], ["O", 0.4175, 0.1311, 0.9153], ["O", 0.5655, 0.9613, 0.8609], ["O", 0.8177, 0.1862, 0.9622], ["O", 0.5767, 0.1434, 0.7551], ["Al", 0.2031, 0.1873, 0.7391], ["N", 0.7311, 0.9799, 0.9145], ["Hf", 0.4918, 0.4904, 0.721], ["O", 0.389, 0.6968, 0.9614], ["N", 0.7715, 0.8672, 0.8573], ["O", 0.8193, 0.0719, 0.7808], ["Al", 0.8268, 0.0444, 0.6617], ["Al", 0.3556, 0.583, 0.8927], ["O", 0.7998, 0.027, 0.7015], ["Al", 0.9155, 0.7075, 0.9212], ["Al", 0.1741, 0.6578, 0.7676], ["Al", 0.7951, 0.774, 0.6743], ["O", 0.6622, 0.7076, 0.7026], ["O", 0.5281, 0.6981, 0.9047], ["O", 0.6201, 0.8474, 0.7503], ["O", 0.2226, 0.5704, 0.9149], ["O", 0.9664, 0.9836, 0.9578], ["O", 0.7997, 0.6439, 0.6517], ["N", 0.2852, 0.6367, 0.7955], ["O", 0.2223, 0.2293, 0.7775], ["Al", 0.6956, 0.389, 0.7899], ["Al", 0.3453, 0.0007, 0.6609], ["O", 0.5077, 0.2737, 0.795], ["O", 0.1677, 0.1504, 0.6995], ["Al", 0.8802, 0.435, 0.7322], ["Al", 0.6595, 0.1524, 0.8373], ["Hf", 0.1717, 0.529, 0.8296], ["N", 0.3323, 0.4905, 0.7009], ["Al", 0.1166, 0.222, 0.671], ["Al", 0.2497, 0.7005, 0.9427], ["O", 0.2422, 0.7637, 0.8402], ["Al", 0.5371, 0.8212, 0.9328], ["O", 0.3395, 0.9821, 0.7579], ["O", 0.2355, 0.8388, 0.9615], ["O", 0.4868, 0.9769, 0.6465], ["Al", 0.1186, 0.0122, 0.9384], ["O", 0.0716, 0.5183, 0.7419], ["O", 0.8414, 0.2589, 0.7402], ["N", 0.6903, 0.8617, 0.6512], ["Al", 0.651, 0.8576, 0.7137], ["N", 0.3562, 0.1613, 0.6482], ["O", 0.5646, 0.7916, 0.8011], ["Al", 0.4947, 0.3327, 0.658], ["N", 0.3528, 0.6703, 0.6466], ["O", 0.0416, 0.1921, 0.7448], ["O", 0.5016, 0.8515, 0.6969], ["O", 0.4981, 0.4551, 0.9605], ["Al", 0.9048, 0.7146, 0.7993], ["O", 0.0348, 0.5125, 0.6448], ["O", 0.2006, 0.6628, 0.6946], ["Al", 0.5113, 0.8355, 0.6587], ["O", 0.7429, 0.2624, 0.803], ["Hf", 0.3714, 0.2982, 0.9312], ["N", 0.6439, 0.2851, 0.8605], ["Al", 0.447, 0.7016, 0.7692], ["Al", 0.9514, 0.327, 0.8711], ["Al", 0.1863, 0.6691, 0.657], ["O", 0.527, 0.0197, 0.8123], ["O", 0.1748, 0.1593, 0.9169], ["O", 0.663, 0.8307, 0.9606], ["Al", 0.581, 0.2446, 0.8972], ["O", 0.5855, 0.422, 0.6904], ["Al", 0.4266, 0.4641, 0.8546], ["N", 0.0361, 0.3184, 0.6922], ["O", 0.5143, 0.0411, 0.9636], ["N", 0.3161, 0.9757, 0.7009], ["O", 0.609, 0.5501, 0.8631], ["O", 0.3949, 0.2594, 0.7325], ["O", 0.316, 0.312, 0.834], ["O", 0.4721, 0.5645, 0.7574], ["Al", 0.1115, 0.4194, 0.9367], ["O", 0.3325, 0.4006, 0.8944], ["O", 0.0833, 0.5346, 0.9595], ["Al", 0.3514, 0.5114, 0.661], ["Al", 0.6649, 0.1952, 0.9547], ["Al", 0.3307, 0.219, 0.8036], ["Al", 0.337, 0.8195, 0.7118], ["Al", 0.4517, 0.082, 0.7876], ["O", 0.7774, 0.4604, 0.7574], ["N", 0.3664, 0.5987, 0.8529], ["O", 0.2006, 0.832, 0.6465], ["O", 0.9676, 0.4716, 0.8514], ["O", 0.481, 0.4804, 0.6449], ["N", 0.9935, 0.0749, 0.6487], ["Al", 0.126, 0.2413, 0.8909], ["Al", 0.8283, 0.162, 0.9236], ["O", 0.3317, 0.742, 0.7452], ["O", 0.96, 0.8529, 0.6901], ["N", 0.9966, 0.2888, 0.9091], ["N", 0.2679, 0.028, 0.807], ["O", 0.826, 0.2003, 0.6483], ["Al", 0.1655, 0.8498, 0.8226], ["Al", 0.1671, 0.4949, 0.7108], ["O", 0.9946, 0.8157, 0.8338], ["O", 0.0818, 0.3315, 0.8078], ["O", 0.7981, 0.7687, 0.9116], ["O", 0.7854, 0.5417, 0.8134], ["Al", 0.9478, 0.9479, 0.8427], ["Al", 0.9247, 0.1893, 0.7195], ["Al", 0.9284, 0.3643, 0.6692], ["O", 0.5751, 0.3887, 0.9149], ["O", 0.8628, 0.5791, 0.8942], ["Al", 0.1214, 0.9697, 0.7035], ["O", 0.8315, 0.8085, 0.7862], ["O", 0.0806, 0.8594, 0.9218], ["O", 0.8139, 0.1649, 0.8584], ["Al", 0.6807, 0.7185, 0.8814], ["O", 0.6603, 0.3387, 0.9662], ["O", 0.1201, 0.3524, 0.8608], ["Al", 0.8058, 0.8922, 0.9365], ["Al", 0.1189, 0.2302, 0.8344], ["Al", 0.3686, 0.9813, 0.9387], ["O", 0.2078, 0.36, 0.6456], ["Al", 0.7372, 0.17, 0.7702], ["Al", 0.752, 0.4853, 0.6727], ["Hf", 0.4475, 0.8118, 0.8317], ["O", 0.0175, 0.0747, 0.8134], ["O", 0.2825, 0.114, 0.9606], ["O", 0.7021, 0.2185, 0.9177], ["O", 0.6597, 0.3593, 0.6445], ["Al", 0.7277, 0.9881, 0.8736], ["Hf", 0.7838, 0.4917, 0.857], ["N", 0.8626, 0.4472, 0.6935], ["N", 0.8288, 0.6329, 0.9562], ["Al", 0.0248, 0.1811, 0.7831], ["N", 0.0833, 0.7511, 0.7849], ["O", 0.3951, 0.8512, 0.9214], ["O", 0.1211, 0.9952, 0.7421], ["O", 0.0655, 0.1053, 0.8647]]}, "structure_after_r2scan": {"lattice_angstrom": [[9.567, 5.524, 0.0], [-9.567, 5.524, 0.0], [0.0, 0.0, 46.218]], "sites_fractional": [["Ga", 0.0042, 0.5012, 0.6048], ["Ga", 0.167, 0.8355, 0.6061], ["Ga", 0.0017, 0.0151, 0.6117], ["Ga", 0.1702, 0.3327, 0.6063], ["Ga", 0.3394, 0.6679, 0.6053], ["Ga", 0.3342, 0.1655, 0.608], ["Ga", 0.4991, 0.5, 0.6048], ["Ga", 0.6749, 0.8388, 0.6087], ["Ga", 0.5003, 0.0008, 0.606], ["Ga", 0.6666, 0.3359, 0.6056], ["Ga", 0.8301, 0.6651, 0.6103], ["Ga", 0.8349, 0.1726, 0.6074], ["N", 0.17, 0.6695, 0.5926], ["N", 0.3336, 0.9992, 0.5924], ["N", 0.1698, 0.1672, 0.5931], ["N", 0.3336, 0.5005, 0.5915], ["N", 0.5065, 0.8365, 0.593], ["N", 0.5001, 0.3342, 0.592], ["N", 0.6688, 0.669, 0.5941], ["N", 0.8338, 0.0055, 0.5931], ["N", 0.6666, 0.169, 0.5933], ["N", 0.837, 0.5044, 0.5938], ["N", 0.997, 0.8371, 0.5968], ["N", 0.0026, 0.3338, 0.593], ["Ga", 0.1676, 0.6676, 0.5505], ["Ga", 0.3335, 0.0004, 0.5507], ["Ga", 0.1667, 0.1658, 0.5514], ["Ga", 0.333, 0.4996, 0.5501], ["Ga", 0.5018, 0.8341, 0.551], ["Ga", 0.4991, 0.3327, 0.5505], ["Ga", 0.6675, 0.6677, 0.5515], ["Ga", 0.8336, 0.0006, 0.5515], ["Ga", 0.6668, 0.1667, 0.5509], ["Ga", 0.8336, 0.5015, 0.5511], ["Ga", 0.9986, 0.8345, 0.5527], ["Ga", 0.0003, 0.3325, 0.5507], ["N", 0.0, 0.5, 0.537], ["N", 0.1667, 0.8333, 0.537], ["N", 0.0, 0.0, 0.537], ["N", 0.1667, 0.3333, 0.537], ["N", 0.3333, 0.6667, 0.537], ["N", 0.3333, 0.1667, 0.537], ["N", 0.5, 0.5, 0.537], ["N", 0.6667, 0.8333, 0.537], ["N", 0.5, 0.0, 0.537], ["N", 0.6667, 0.3333, 0.537], ["N", 0.8333, 0.6667, 0.537], ["N", 0.8333, 0.1667, 0.537], ["Ga", 0.0, 0.5, 0.4947], ["Ga", 0.1667, 0.8333, 0.4947], ["Ga", 0.0, 0.0, 0.4947], ["Ga", 0.1667, 0.3333, 0.4947], ["Ga", 0.3333, 0.6667, 0.4947], ["Ga", 0.3333, 0.1667, 0.4947], ["Ga", 0.5, 0.5, 0.4947], ["Ga", 0.6667, 0.8333, 0.4947], ["Ga", 0.5, 0.0, 0.4947], ["Ga", 0.6667, 0.3333, 0.4947], ["Ga", 0.8333, 0.6667, 0.4947], ["Ga", 0.8333, 0.1667, 0.4947], ["N", 0.1667, 0.6667, 0.4808], ["N", 0.3333, 1.0, 0.4808], ["N", 0.1667, 0.1667, 0.4808], ["N", 0.3333, 0.5, 0.4808], ["N", 0.5, 0.8333, 0.4808], ["N", 0.5, 0.3333, 0.4808], ["N", 0.6667, 0.6667, 0.4808], ["N", 0.8333, 1.0, 0.4808], ["N", 0.6667, 0.1667, 0.4808], ["N", 0.8333, 0.5, 0.4808], ["N", 0.0, 0.8333, 0.4808], ["N", 1.0, 0.3333, 0.4808], ["Ga", 0.1667, 0.6667, 0.4385], ["Ga", 0.3333, 1.0, 0.4385], ["Ga", 0.1667, 0.1667, 0.4385], ["Ga", 0.3333, 0.5, 0.4385], ["Ga", 0.5, 0.8333, 0.4385], ["Ga", 0.5, 0.3333, 0.4385], ["Ga", 0.6667, 0.6667, 0.4385], ["Ga", 0.8333, 1.0, 0.4385], ["Ga", 0.6667, 0.1667, 0.4385], ["Ga", 0.8333, 0.5, 0.4385], ["Ga", 0.0, 0.8333, 0.4385], ["Ga", 1.0, 0.3333, 0.4385], ["N", 0.0, 0.5, 0.4246], ["N", 0.1667, 0.8333, 0.4246], ["N", 0.0, 0.0, 0.4246], ["N", 0.1667, 0.3333, 0.4246], ["N", 0.3333, 0.6667, 0.4246], ["N", 0.3333, 0.1667, 0.4246], ["N", 0.5, 0.5, 0.4246], ["N", 0.6667, 0.8333, 0.4246], ["N", 0.5, 0.0, 0.4246], ["N", 0.6667, 0.3333, 0.4246], ["N", 0.8333, 0.6667, 0.4246], ["N", 0.8333, 0.1667, 0.4246], ["Ga", 0.0, 0.5, 0.3823], ["Ga", 0.1667, 0.8333, 0.3823], ["Ga", 0.0, 0.0, 0.3823], ["Ga", 0.1667, 0.3333, 0.3823], ["Ga", 0.3333, 0.6667, 0.3823], ["Ga", 0.3333, 0.1667, 0.3823], ["Ga", 0.5, 0.5, 0.3823], ["Ga", 0.6667, 0.8333, 0.3823], ["Ga", 0.5, 0.0, 0.3823], ["Ga", 0.6667, 0.3333, 0.3823], ["Ga", 0.8333, 0.6667, 0.3823], ["Ga", 0.8333, 0.1667, 0.3823], ["N", 0.1667, 0.6667, 0.3684], ["N", 0.3333, 1.0, 0.3684], ["N", 0.1667, 0.1667, 0.3684], ["N", 0.3333, 0.5, 0.3684], ["N", 0.5, 0.8333, 0.3684], ["N", 0.5, 0.3333, 0.3684], ["N", 0.6667, 0.6667, 0.3684], ["N", 0.8333, 1.0, 0.3684], ["N", 0.6667, 0.1667, 0.3684], ["N", 0.8333, 0.5, 0.3684], ["N", 0.0, 0.8333, 0.3684], ["N", 1.0, 0.3333, 0.3684], ["H", 0.3333, 1.0, 0.3464], ["H", 0.1667, 0.1667, 0.3464], ["H", 0.3333, 0.5, 0.3464], ["H", 0.5, 0.8333, 0.3464], ["H", 0.6667, 0.6667, 0.3464], ["H", 0.6667, 0.1667, 0.3464], ["H", 0.8333, 0.5, 0.3464], ["H", 0.0, 0.8333, 0.3464], ["H", 1.0, 0.3333, 0.3464], ["Ga", 0.0092, 0.5043, 0.9983], ["Ga", 0.1724, 0.8312, 0.9998], ["Ga", 0.9931, 0.996, 0.9991], ["Ga", 0.1714, 0.3358, 0.9972], ["Ga", 0.3421, 0.669, 0.0001], ["Ga", 0.3249, 0.1573, 0.0006], ["Ga", 0.4974, 0.495, 0.9999], ["Ga", 0.663, 0.8279, 0.0003], ["Ga", 0.4983, 0.0002, 0.0035], ["Ga", 0.6685, 0.3397, 0.0059], ["Ga", 0.8368, 0.6636, 0.9952], ["Ga", 0.8348, 0.1674, 0.0016], ["N", 0.1729, 0.6669, 0.0142], ["N", 0.3314, 0.9985, 0.0154], ["N", 0.1609, 0.1647, 0.0127], ["N", 0.3347, 0.499, 0.0136], ["N", 0.5035, 0.8364, 0.015], ["N", 0.492, 0.3265, 0.015], ["N", 0.6675, 0.6621, 0.0128], ["N", 0.8305, 0.9976, 0.0136], ["N", 0.6684, 0.1682, 0.0153], ["N", 0.8431, 0.5039, 0.0142], ["N", 0.0024, 0.8326, 0.0115], ["N", 0.0043, 0.3344, 0.0125], ["Ga", 0.1675, 0.6667, 0.056], ["Ga", 0.3323, 0.9998, 0.057], ["Ga", 0.1653, 0.1669, 0.0555], ["Ga", 0.3333, 0.4996, 0.0558], ["Ga", 0.5004, 0.8331, 0.0568], ["Ga", 0.4975, 0.3324, 0.0569], ["Ga", 0.6673, 0.6655, 0.0553], ["Ga", 0.8329, 0.9993, 0.0561], ["Ga", 0.6671, 0.1665, 0.0572], ["Ga", 0.837, 0.5029, 0.0561], ["Ga", 0.9998, 0.8325, 0.0549], ["Ga", 0.0016, 0.3347, 0.0554], ["N", 0.0, 0.5, 0.07], ["N", 0.1667, 0.8333, 0.07], ["N", 0.0, 0.0, 0.07], ["N", 0.1667, 0.3333, 0.07], ["N", 0.3333, 0.6667, 0.07], ["N", 0.3333, 0.1667, 0.07], ["N", 0.5, 0.5, 0.07], ["N", 0.6667, 0.8333, 0.07], ["N", 0.5, 0.0, 0.07], ["N", 0.6667, 0.3333, 0.07], ["N", 0.8333, 0.6667, 0.07], ["N", 0.8333, 0.1667, 0.07], ["Ga", 0.0, 0.5, 0.1124], ["Ga", 0.1667, 0.8333, 0.1124], ["Ga", 0.0, 0.0, 0.1124], ["Ga", 0.1667, 0.3333, 0.1124], ["Ga", 0.3333, 0.6667, 0.1124], ["Ga", 0.3333, 0.1667, 0.1124], ["Ga", 0.5, 0.5, 0.1124], ["Ga", 0.6667, 0.8333, 0.1124], ["Ga", 0.5, 0.0, 0.1124], ["Ga", 0.6667, 0.3333, 0.1124], ["Ga", 0.8333, 0.6667, 0.1124], ["Ga", 0.8333, 0.1667, 0.1124], ["N", 0.1667, 0.6667, 0.1262], ["N", 0.3333, 1.0, 0.1262], ["N", 0.1667, 0.1667, 0.1262], ["N", 0.3333, 0.5, 0.1262], ["N", 0.5, 0.8333, 0.1262], ["N", 0.5, 0.3333, 0.1262], ["N", 0.6667, 0.6667, 0.1262], ["N", 0.8333, 1.0, 0.1262], ["N", 0.6667, 0.1667, 0.1262], ["N", 0.8333, 0.5, 0.1262], ["N", 0.0, 0.8333, 0.1262], ["N", 1.0, 0.3333, 0.1262], ["Ga", 0.1667, 0.6667, 0.1686], ["Ga", 0.3333, 1.0, 0.1686], ["Ga", 0.1667, 0.1667, 0.1686], ["Ga", 0.3333, 0.5, 0.1686], ["Ga", 0.5, 0.8333, 0.1686], ["Ga", 0.5, 0.3333, 0.1686], ["Ga", 0.6667, 0.6667, 0.1686], ["Ga", 0.8333, 1.0, 0.1686], ["Ga", 0.6667, 0.1667, 0.1686], ["Ga", 0.8333, 0.5, 0.1686], ["Ga", 0.0, 0.8333, 0.1686], ["Ga", 1.0, 0.3333, 0.1686], ["N", 0.0, 0.5, 0.1824], ["N", 0.1667, 0.8333, 0.1824], ["N", 0.0, 0.0, 0.1824], ["N", 0.1667, 0.3333, 0.1824], ["N", 0.3333, 0.6667, 0.1824], ["N", 0.3333, 0.1667, 0.1824], ["N", 0.5, 0.5, 0.1824], ["N", 0.6667, 0.8333, 0.1824], ["N", 0.5, 0.0, 0.1824], ["N", 0.6667, 0.3333, 0.1824], ["N", 0.8333, 0.6667, 0.1824], ["N", 0.8333, 0.1667, 0.1824], ["Ga", 0.0, 0.5, 0.2248], ["Ga", 0.1667, 0.8333, 0.2248], ["Ga", 0.0, 0.0, 0.2248], ["Ga", 0.1667, 0.3333, 0.2248], ["Ga", 0.3333, 0.6667, 0.2248], ["Ga", 0.3333, 0.1667, 0.2248], ["Ga", 0.5, 0.5, 0.2248], ["Ga", 0.6667, 0.8333, 0.2248], ["Ga", 0.5, 0.0, 0.2248], ["Ga", 0.6667, 0.3333, 0.2248], ["Ga", 0.8333, 0.6667, 0.2248], ["Ga", 0.8333, 0.1667, 0.2248], ["N", 0.1667, 0.6667, 0.2386], ["N", 0.3333, 1.0, 0.2386], ["N", 0.1667, 0.1667, 0.2386], ["N", 0.3333, 0.5, 0.2386], ["N", 0.5, 0.8333, 0.2386], ["N", 0.5, 0.3333, 0.2386], ["N", 0.6667, 0.6667, 0.2386], ["N", 0.8333, 1.0, 0.2386], ["N", 0.6667, 0.1667, 0.2386], ["N", 0.8333, 0.5, 0.2386], ["N", 0.0, 0.8333, 0.2386], ["N", 1.0, 0.3333, 0.2386], ["H", 0.3333, 1.0, 0.2607], ["H", 0.1667, 0.1667, 0.2607], ["H", 0.3333, 0.5, 0.2607], ["H", 0.5, 0.8333, 0.2607], ["H", 0.6667, 0.6667, 0.2607], ["H", 0.6667, 0.1667, 0.2607], ["H", 0.8333, 0.5, 0.2607], ["H", 0.0, 0.8333, 0.2607], ["H", 1.0, 0.3333, 0.2607], ["Al", 0.7166, 0.8749, 0.7823], ["Al", 0.4153, 0.1052, 0.7313], ["O", 0.1915, 0.3472, 0.957], ["Al", 0.6583, 0.4784, 0.9461], ["Al", 0.1624, 0.9278, 0.772], ["O", 0.4065, 0.1259, 0.9151], ["O", 0.5547, 0.9582, 0.8608], ["O", 0.8078, 0.1811, 0.962], ["O", 0.5647, 0.1358, 0.755], ["Al", 0.1901, 0.1778, 0.7394], ["N", 0.7204, 0.9741, 0.9143], ["Hf", 0.4801, 0.4802, 0.7218], ["O", 0.3805, 0.6926, 0.9612], ["N", 0.7573, 0.8605, 0.8565], ["O", 0.8069, 0.0648, 0.7813], ["Al", 0.8193, 0.041, 0.662], ["Al", 0.3451, 0.5784, 0.8926], ["O", 0.7897, 0.0215, 0.7017], ["Al", 0.9067, 0.7043, 0.9206], ["Al", 0.1634, 0.6508, 0.7682], ["Al", 0.7866, 0.7702, 0.6745], ["O", 0.6535, 0.7041, 0.7025], ["O", 0.5172, 0.6935, 0.9046], ["O", 0.6095, 0.8414, 0.7509], ["O", 0.2127, 0.5671, 0.9148], ["O", 0.9573, 0.9786, 0.9576], ["O", 0.7918, 0.6411, 0.6514], ["N", 0.2755, 0.6305, 0.7958], ["O", 0.2106, 0.2195, 0.7776], ["Al", 0.6825, 0.3818, 0.7901], ["Al", 0.3402, 0.9961, 0.6613], ["O", 0.4945, 0.2652, 0.795], ["O", 0.1568, 0.1416, 0.6996], ["Al", 0.8698, 0.4295, 0.7329], ["Al", 0.6483, 0.1461, 0.8372], ["Hf", 0.1611, 0.5242, 0.8298], ["N", 0.3218, 0.4813, 0.7012], ["Al", 0.1079, 0.2173, 0.6716], ["Al", 0.2417, 0.6971, 0.9427], ["O", 0.2302, 0.7553, 0.8405], ["Al", 0.5288, 0.8176, 0.9324], ["O", 0.3269, 0.9732, 0.7581], ["O", 0.2262, 0.8346, 0.9615], ["O", 0.4811, 0.9715, 0.6465], ["Al", 0.1092, 0.0083, 0.938], ["O", 0.0611, 0.5115, 0.7423], ["O", 0.8297, 0.2526, 0.7407], ["N", 0.6841, 0.858, 0.651], ["Al", 0.6419, 0.8518, 0.7145], ["N", 0.354, 0.1571, 0.6481], ["O", 0.553, 0.783, 0.8016], ["Al", 0.4899, 0.3291, 0.6584], ["N", 0.3471, 0.6652, 0.6468], ["O", 0.0293, 0.1833, 0.745], ["O", 0.4931, 0.8457, 0.6973], ["O", 0.49, 0.4491, 0.9606], ["Al", 0.892, 0.7068, 0.7993], ["O", 0.0286, 0.5085, 0.6451], ["O", 0.1935, 0.6563, 0.6948], ["Al", 0.5051, 0.8306, 0.6592], ["O", 0.7311, 0.2565, 0.803], ["Hf", 0.3619, 0.2952, 0.9307], ["N", 0.6335, 0.2801, 0.8602], ["Al", 0.436, 0.6936, 0.7699], ["Al", 0.939, 0.3218, 0.8708], ["Al", 0.1801, 0.664, 0.6575], ["O", 0.5181, 0.0128, 0.8118], ["O", 0.1645, 0.1551, 0.9167], ["O", 0.6544, 0.8264, 0.9605], ["Al", 0.5699, 0.2383, 0.8969], ["O", 0.5784, 0.4196, 0.6906], ["Al", 0.4151, 0.4583, 0.8544], ["N", 0.0263, 0.3122, 0.6926], ["O", 0.5042, 0.0411, 0.9638], ["N", 0.307, 0.9685, 0.701], ["O", 0.5968, 0.5441, 0.8632], ["O", 0.3828, 0.2512, 0.7325], ["O", 0.303, 0.304, 0.8344], ["O", 0.4639, 0.5581, 0.7578], ["Al", 0.1013, 0.4154, 0.9365], ["O", 0.3211, 0.3953, 0.8945], ["O", 0.0758, 0.5312, 0.9597], ["Al", 0.344, 0.5052, 0.6616], ["Al", 0.6561, 0.1923, 0.9544], ["Al", 0.3177, 0.2096, 0.8042], ["Al", 0.3284, 0.8128, 0.7125], ["Al", 0.4384, 0.0736, 0.7878], ["O", 0.7655, 0.4548, 0.7577], ["N", 0.3563, 0.593, 0.8528], ["O", 0.1966, 0.8273, 0.6464], ["O", 0.9541, 0.4655, 0.8513], ["O", 0.4728, 0.4745, 0.6448], ["N", 0.9858, 0.0723, 0.6486], ["Al", 0.1142, 0.2365, 0.8908], ["Al", 0.8174, 0.1564, 0.9233], ["O", 0.3211, 0.7326, 0.7456], ["O", 0.9516, 0.845, 0.69], ["N", 0.9858, 0.2851, 0.9091], ["N", 0.2569, 0.0192, 0.8074], ["O", 0.8189, 0.1971, 0.6483], ["Al", 0.1523, 0.8412, 0.8232], ["Al", 0.1574, 0.488, 0.7114], ["O", 0.9812, 0.8084, 0.834], ["O", 0.0699, 0.3249, 0.8077], ["O", 0.7888, 0.7647, 0.9109], ["O", 0.7714, 0.5345, 0.8136], ["Al", 0.935, 0.9415, 0.8427], ["Al", 0.9131, 0.1836, 0.72], ["Al", 0.9198, 0.3603, 0.6697], ["O", 0.565, 0.3831, 0.9148], ["O", 0.8521, 0.5724, 0.8945], ["Al", 0.1121, 0.9617, 0.7038], ["O", 0.8206, 0.8013, 0.7857], ["O", 0.0722, 0.8562, 0.9211], ["O", 0.8042, 0.1592, 0.8579], ["Al", 0.6689, 0.7133, 0.881], ["O", 0.659, 0.3393, 0.966], ["O", 0.1082, 0.3472, 0.8609], ["Al", 0.796, 0.8864, 0.9361], ["Al", 0.1053, 0.2239, 0.8345], ["Al", 0.3586, 0.9783, 0.9387], ["O", 0.2, 0.3551, 0.6459], ["Al", 0.7242, 0.1622, 0.7706], ["Al", 0.7461, 0.484, 0.6733], ["Hf", 0.4365, 0.807, 0.8316], ["O", 0.0054, 0.0677, 0.8136], ["O", 0.2729, 0.1087, 0.9605], ["O", 0.6907, 0.212, 0.9175], ["O", 0.6562, 0.3588, 0.6447], ["Al", 0.7163, 0.9828, 0.8732], ["Hf", 0.7721, 0.4863, 0.857], ["N", 0.8553, 0.4436, 0.694], ["N", 0.8199, 0.6322, 0.9559], ["Al", 0.012, 0.1735, 0.7833], ["N", 0.0712, 0.7429, 0.7855], ["O", 0.3867, 0.8487, 0.9218], ["O", 0.1098, 0.986, 0.7422], ["O", 0.0504, 0.0991, 0.865]]}, "definitions": "The barrier for holes is the channel's valence edge less the insulator's, and that for electrons is the insulator's conduction edge less the channel's. By our own rule, the glass's valence edge passes over one filled level for every 20 anions, which in oxides usually puts it 0.2 to 0.7 eV under the highest, and with nitrogen can put it further. Its conduction edge passes over up to as many empty levels that are spread over fewer than ten atoms.", "run_times": ["r²SCAN and HSE06 on the channel's crystal (4 atoms): 11 s on 16 vCPUs (Intel Xeon).", "melt, quench and vibrations of the glass with PET-MAD, 6 runs (123 atoms): 1,410 to 1,506 s each on 4 vCPUs (Intel Xeon).", "r²SCAN relaxation of the glass in the DFT code, 6 runs (123 atoms): 145 to 904 s each on 16 vCPUs (AMD EPYC, Intel Xeon).", "levels of the glass in the DFT code, once with HSE06 and twice with dielectric-dependent PBE0, 6 runs (123 atoms): 229 to 490 s each on 16 vCPUs (AMD EPYC, Intel Xeon).", "melt and quench of the insulator on the channel with PET-MAD, 10 runs (306 atoms): 625 to 2,075 s each on 16 vCPUs (AMD EPYC, Intel Xeon).", "r²SCAN relaxation of the stack in the DFT code, 10 runs (396 atoms): 451 to 1,004 s each on 16 vCPUs (Intel Xeon)."]}